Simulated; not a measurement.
{"material": "amorphous SiO₂/largely crystalline HfO₂ with an oxide layer of 50% Ba and 50% Y, at 3.6×10¹⁴ cations/cm²", "family": "thinner and thicker dipole layers between amorphous silica and largely crystalline hafnia", "design": {"dopant": "Y", "codopant": "Ba", "share": 50, "cations": 4}, "added_cations_1e14_per_cm2": {"Ba": 1.81, "Y": 1.81}, "method": "Learned potentials made this structure. NEP89 quenched the two films, and PET-MAD relaxed them, and then, with every mass set to 25 u, melted the middle of the stack at 5000 K, held it at 3200 K for 4.5 ps, cooled it to 1400 K in 9 ps and then to 100 K, and relaxed it. r²SCAN at 500 eV (PAW, Γ point, dipole correction) then relaxed it for up to 12 steps, towards 0.12 eV/Å. Atoms tagged 0 stayed where the potentials put them, and those tagged 2 moved as one body. The undoped stacks' and crystalline oxides' values were calculated beforehand in the DFT code, with the same PAW files. A threshold shift is the vacuum step of a blank, which is the same stack with a layer of HfO₂, less this stack's. The blank's layer has as many cations as this one. What HSE06 adds to the blank is taken from a blank with eight. No cell was tested for whether bonds still join the silica to the hafnia.", "check_against_measurements": "At this dose the method failed its check. With La, Al and Y, mean shifts from the blank were 0.165 V off, where predicting no shift gives 0.166, though the three came out in the measured order. From the stack with no layer, which wasn't the check's zero, they were 0.05 V off. The measured values were interpolated or scaled from other doses, and the other elements and quantities are unchecked at this one. No measured shift was compared for Ba. Measured with Y alone, in other stacks: −0.14 V for 0.1 nm of its oxide, and −0.22 V for 0.7 nm (Zheng et al., IEEE Transactions on Electron Devices, 2022).", "limits": "There is no silicon channel, gate metal or fixed charge, and the layer was put at the interface by hand. The potentials have no explicit long-range electrostatics. PET-MAD's energies favour large dipoles more than r²SCAN's do, so it probably exaggerates differences between layers. The slab's free faces can set its gap. The melt's height is fixed by an assumed volume for each oxide, which the added thickness mostly repeats.", "note": "This is one small glass. Its step scatters from glass to glass by 0.6 to 1.2 V, depending on the layer, so only the mean of many is a prediction. A state's shares are as the DFT code divides it among the atoms, and another division would give other shares.", "zero_of_the_shifts": "The blank only adds HfO₂ to HfO₂, which should shift nothing, yet its vacuum step lies 0.21 ± 0.05 V from that of the stack with no layer, for an unknown cause. So the zero of these shifts is unsure by about that much, and those from the blank were mostly more negative than the measured ones.", "threshold_shift_of_all_cells_V": {"mean": -0.535, "standard_error": 0.074, "cells": 128, "mean_from_the_stack_with_no_layer": -0.322}, "r2SCAN": {"vacuum_step_hafnia_less_silica_eV": -0.33, "slab_gap_eV": 4.152, "highest_filled_state_shares": {"O": 0.94, "Si": 0.0, "Hf": 0.04, "Y": 0.01, "Ba": 0.01}, "lowest_empty_state_shares": {"O": 0.66, "Si": 0.19, "Hf": 0.08, "Y": 0.02, "Ba": 0.05}, "threshold_shift_V": -1.269, "largest_force_left_eV_per_angstrom": 0.057, "dopants": {"Ba": {"effective_coordination_number": 4.59, "oxygen_bond_angstrom": 2.63, "share_of_its_oxygens_on_Si": 0.7, "share_of_its_oxygens_on_Hf": 0.5}, "Y": {"effective_coordination_number": 5.41, "oxygen_bond_angstrom": 2.268, "share_of_its_oxygens_on_Si": 0.1, "share_of_its_oxygens_on_Hf": 0.9}}, "Si_O_Si_bridges": 46, "oxygens_on_one_Si": 4, "O_O_bonds": 0}, "structure_from_the_learned_potentials": {"cell_angstrom": [10.5, 10.5, 28.0], "elements": "O O Si O O Si O Si Si O O O Si O O O O O O O O O O Si O O O O O Si Si O Si Si O O O O Si O O O O Si Si O Si Si Si O O Si Si O Si O O O Si O O O Si O Si O O Si O O O Si O O Hf O O O Hf O Hf O O O O O O Hf O O Hf O O O O O Hf O Hf O Hf O Hf O Hf Hf O Hf Hf Hf O Hf O O Hf O O Hf O Hf O Hf O O O O O O O O Hf Hf O Hf O O O O Hf O Hf O O O Y Ba O Ba O O O Y O", "tags": "101110010000011110111100011001100101111000100010100000101101001000011010121221211211122112111121122211222212222121212122112212211112111222211212111111111", "positions_angstrom": [[6.8, 7.398, 11.349], [4.267, 9.809, 8.698], [2.128, 1.164, 11.581], [0.343, 3.173, 13.379], [8.317, 2.216, 17.013], [1.011, 0.326, 6.65], [6.202, 9.382, 6.777], [7.648, 0.423, 12.159], [4.406, 6.244, 7.119], [1.91, 1.123, 5.549], [3.037, 5.492, 7.51], [6.726, 3.792, 5.09], [10.164, 8.204, 6.538], [1.168, 6.506, 9.776], [0.551, 1.497, 11.378], [2.431, 10.274, 12.428], [8.965, 3.285, 11.37], [7.624, 4.59, 7.508], [2.24, 8.951, 10.243], [6.65, 0.284, 13.379], [2.701, 2.506, 12.35], [2.793, 0.98, 10.124], [8.337, 10.475, 7.768], [10.288, 6.881, 9.079], [7.386, 8.302, 8.816], [1.853, 3.936, 9.219], [8.071, 9.614, 11.213], [5.408, 3.419, 7.371], [9.9, 5.67, 8.073], [1.999, 8.726, 11.858], [6.475, 6.606, 12.74], [10.489, 1.35, 7.356], [3.357, 1.663, 6.076], [1.829, 5.144, 10.253], [8.288, 2.269, 6.436], [0.982, 4.552, 11.496], [3.281, 5.524, 10.814], [2.616, 5.029, 13.336], [7.865, 8.194, 10.398], [9.252, 4.658, 5.586], [2.946, 2.609, 7.357], [0.332, 9.541, 5.925], [3.168, 7.631, 12.459], [2.288, 4.052, 7.685], [7.985, 3.82, 6.118], [8.599, 2.178, 9.072], [7.796, 2.745, 10.339], [4.647, 9.438, 7.157], [2.769, 10.115, 9.233], [0.233, 6.815, 5.903], [1.908, 10.267, 7.875], [6.268, 4.406, 8.361], [8.918, 1.454, 7.674], [4.84, 5.424, 5.753], [1.742, 3.768, 12.715], [10.433, 8.205, 8.152], [0.622, 8.234, 12.392], [6.683, 3.838, 9.83], [7.622, 9.087, 7.431], [9.202, 7.236, 10.261], [4.16, 0.255, 6.304], [5.475, 5.844, 8.328], [9.935, 2.303, 12.255], [4.175, 7.852, 6.91], [10.364, 5.351, 6.541], [8.543, 8.26, 6.378], [1.026, 4.237, 6.684], [3.551, 6.033, 12.327], [5.098, 5.76, 12.518], [4.233, 2.712, 5.16], [7.05, 1.534, 11.095], [5.255, 3.833, 5.775], [8.14, 7.628, 18.743], [6.706, 0.781, 22.85], [7.061, 2.505, 18.804], [6.709, 4.281, 22.86], [1.454, 0.779, 22.851], [5.653, 9.428, 17.291], [2.75, 9.522, 22.482], [8.673, 7.195, 15.782], [1.699, 6.021, 18.711], [9.476, 2.529, 21.091], [8.402, 9.661, 17.241], [5.966, 6.305, 17.091], [3.156, 2.458, 17.162], [9.147, 7.781, 22.903], [6.754, 6.028, 20.898], [4.354, 0.787, 17.461], [2.866, 0.746, 18.982], [6.75, 9.531, 20.893], [1.83, 2.561, 18.73], [0.391, 9.58, 17.208], [0.372, 2.458, 17.244], [5.616, 7.738, 19.288], [6.755, 2.538, 20.896], [5.655, 4.337, 19.22], [9.702, 4.127, 17.301], [1.502, 6.025, 20.898], [2.752, 2.525, 22.484], [6.706, 7.782, 22.852], [7.004, 9.534, 18.748], [8.98, 1.156, 12.87], [8.002, 9.528, 22.477], [4.222, 9.524, 21.091], [0.088, 0.779, 21.377], [8.003, 2.527, 22.481], [4.9, 1.0, 15.516], [8.003, 6.028, 22.483], [2.751, 6.023, 22.486], [0.088, 7.778, 21.377], [3.896, 7.775, 22.908], [7.148, 5.835, 15.334], [3.9, 4.274, 22.91], [5.762, 2.45, 17.355], [5.336, 7.776, 21.381], [0.351, 7.792, 19.17], [4.225, 6.026, 21.098], [9.616, 0.742, 17.69], [1.454, 7.775, 22.853], [0.091, 4.278, 21.381], [5.645, 0.747, 19.205], [4.297, 7.829, 17.699], [9.147, 0.776, 22.902], [9.474, 9.529, 21.085], [2.822, 4.338, 18.886], [3.895, 0.77, 22.904], [1.505, 2.535, 20.897], [6.19, 7.403, 14.129], [0.32, 4.263, 19.198], [2.882, 7.799, 19.12], [6.908, 6.007, 18.869], [5.342, 4.278, 21.385], [0.368, 0.75, 19.264], [1.763, 9.53, 18.752], [5.866, 4.232, 15.325], [4.227, 2.528, 21.097], [1.501, 9.526, 20.894], [9.15, 4.276, 22.904], [5.336, 0.776, 21.378], [8.696, 4.555, 15.628], [9.61, 7.924, 17.378], [1.458, 4.278, 22.859], [7.666, 5.641, 13.249], [9.475, 6.028, 21.094], [6.632, 2.214, 15.326], [4.674, 9.496, 14.21], [0.206, 5.981, 17.217], [10.119, 6.324, 13.63], [8.133, 4.388, 18.547], [8.182, 0.798, 19.148], [3.178, 6.241, 17.117], [4.388, 4.298, 17.217], [3.176, 9.454, 17.136]]}, "structure_after_r2SCAN": {"cell_angstrom": [10.5, 10.5, 28.0], "elements": "O O Si O O Si O Si Si O O O Si O O O O O O O O O O Si O O O O O Si Si O Si Si O O O O Si O O O O Si Si O Si Si Si O O Si Si O Si O O O Si O O O Si O Si O O Si O O O Si O O Hf O O O Hf O Hf O O O O O O Hf O O Hf O O O O O Hf O Hf O Hf O Hf O Hf Hf O Hf Hf Hf O Hf O O Hf O O Hf O Hf O Hf O O O O O O O O Hf Hf O Hf O O O O Hf O Hf O O O Y Ba O Ba O O O Y O", "tags": "101110010000011110111100011001100101111000100010100000101101001000011010121221211211122112111121122211222212222121212122112212211112111222211212111111111", "positions_angstrom": [[6.78, 7.405, 11.296], [4.267, 9.809, 8.698], [2.143, 1.086, 11.598], [0.39, 3.102, 13.392], [8.337, 2.116, 16.828], [1.011, 0.326, 6.65], [6.202, 9.382, 6.777], [7.665, 0.398, 12.142], [4.406, 6.244, 7.119], [1.91, 1.123, 5.549], [3.037, 5.492, 7.51], [6.726, 3.792, 5.09], [10.164, 8.204, 6.538], [1.15, 6.464, 9.789], [0.563, 1.418, 11.406], [2.453, 10.179, 12.402], [9.0, 3.238, 11.374], [7.624, 4.59, 7.508], [2.253, 8.894, 10.199], [6.671, 0.23, 13.356], [2.728, 2.424, 12.353], [2.793, 0.943, 10.129], [8.337, 10.475, 7.768], [10.288, 6.881, 9.079], [7.386, 8.302, 8.816], [1.798, 3.902, 9.194], [8.094, 9.611, 11.181], [5.408, 3.419, 7.371], [9.9, 5.67, 8.073], [2.037, 8.634, 11.815], [6.501, 6.522, 12.637], [10.489, 1.35, 7.356], [3.357, 1.663, 6.076], [1.796, 5.088, 10.25], [8.288, 2.269, 6.436], [0.997, 4.474, 11.506], [3.276, 5.428, 10.747], [2.69, 4.956, 13.286], [7.872, 8.189, 10.387], [9.252, 4.658, 5.586], [2.946, 2.609, 7.357], [0.332, 9.541, 5.925], [3.233, 7.545, 12.361], [2.288, 4.052, 7.685], [7.985, 3.82, 6.118], [8.599, 2.178, 9.072], [7.811, 2.739, 10.35], [4.647, 9.438, 7.157], [2.766, 10.091, 9.232], [0.233, 6.815, 5.903], [1.908, 10.267, 7.875], [6.268, 4.406, 8.361], [8.918, 1.454, 7.674], [4.84, 5.424, 5.753], [1.785, 3.696, 12.714], [10.433, 8.205, 8.152], [0.676, 8.118, 12.357], [6.699, 3.832, 9.824], [7.622, 9.087, 7.431], [9.201, 7.233, 10.246], [4.16, 0.255, 6.304], [5.475, 5.844, 8.328], [9.962, 2.257, 12.271], [4.175, 7.852, 6.91], [10.364, 5.351, 6.541], [8.543, 8.26, 6.378], [1.026, 4.237, 6.684], [3.606, 5.942, 12.245], [5.156, 5.64, 12.36], [4.233, 2.712, 5.16], [7.063, 1.522, 11.095], [5.255, 3.833, 5.775], [8.159, 7.5, 18.576], [6.741, 0.649, 22.664], [7.082, 2.39, 18.617], [6.744, 4.149, 22.674], [1.49, 0.647, 22.664], [5.672, 9.296, 17.093], [2.786, 9.39, 22.295], [8.662, 7.076, 15.652], [1.728, 5.888, 18.522], [9.512, 2.397, 20.905], [8.417, 9.534, 17.069], [5.98, 6.159, 16.921], [3.166, 2.339, 16.999], [9.183, 7.649, 22.716], [6.79, 5.896, 20.712], [4.358, 0.664, 17.306], [2.883, 0.619, 18.807], [6.786, 9.399, 20.707], [1.838, 2.442, 18.55], [0.412, 9.448, 17.018], [0.392, 2.331, 17.05], [5.637, 7.609, 19.097], [6.79, 2.406, 20.71], [5.692, 4.199, 19.031], [9.72, 3.994, 17.11], [1.538, 5.893, 20.712], [2.788, 2.393, 22.298], [6.742, 7.65, 22.665], [7.016, 9.412, 18.562], [8.982, 1.127, 12.878], [8.038, 9.396, 22.29], [4.258, 9.392, 20.905], [0.124, 0.647, 21.19], [8.039, 2.395, 22.294], [4.848, 0.898, 15.352], [8.039, 5.896, 22.297], [2.787, 5.891, 22.3], [0.123, 7.646, 21.191], [3.932, 7.643, 22.722], [7.162, 5.692, 15.194], [3.936, 4.141, 22.724], [5.774, 2.306, 17.178], [5.372, 7.643, 21.194], [0.379, 7.662, 18.982], [4.261, 5.894, 20.911], [9.63, 0.621, 17.5], [1.49, 7.643, 22.667], [0.127, 4.146, 21.195], [5.668, 0.611, 19.02], [4.313, 7.693, 17.522], [9.183, 0.644, 22.716], [9.51, 9.397, 20.899], [2.853, 4.218, 18.713], [3.931, 0.638, 22.718], [1.541, 2.403, 20.711], [6.154, 7.253, 14.045], [0.35, 4.133, 18.993], [2.907, 7.663, 18.935], [6.932, 5.882, 18.699], [5.377, 4.146, 21.198], [0.388, 0.62, 19.066], [1.783, 9.403, 18.567], [5.898, 4.091, 15.148], [4.263, 2.396, 20.911], [1.536, 9.394, 20.708], [9.186, 4.144, 22.718], [5.372, 0.644, 21.192], [8.748, 4.444, 15.425], [9.624, 7.807, 17.234], [1.494, 4.146, 22.673], [7.732, 5.599, 13.1], [9.511, 5.896, 20.908], [6.62, 2.056, 15.145], [4.671, 9.37, 14.138], [0.235, 5.856, 17.013], [10.198, 6.235, 13.706], [8.158, 4.279, 18.349], [8.203, 0.682, 18.954], [3.195, 6.107, 16.925], [4.415, 4.163, 17.06], [3.191, 9.323, 16.957]]}, "run_times": ["melt and quench of 2 cells with the learned potential PET-MAD, 64 runs (153 atoms): 1,870 to 5,090 s each on 4 vCPUs (AMD EPYC, Intel Xeon).", "r²SCAN relaxation, 128 runs (153 atoms): 103 to 1,250 s each on 16 vCPUs (AMD EPYC, Intel Xeon).", "HSE06 single point, 4 runs (153 atoms): 381 to 768 s each on 16 vCPUs (AMD EPYC, Intel Xeon)."]}